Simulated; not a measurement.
{"material": "amorphous As₃₆Ga₂₈S₃₆", "nominal_atomic_percent": {"As": 36.0, "Ga": 28.0, "S": 36.0}, "how_its_cells_were_made": "A learned potential (a NEP) cooled 6 melts of about 100 atoms (starting temperature 1200 K) at 0.7 K/ps, under 0.3 GPa, and another, PET-MAD, annealed them. VASP, in r²SCAN+rVV10 without spin, then relaxed each glass's atoms and volume at 0 K. The melts were cooled under a load, which was chosen to bring six trial glasses near their measured densities. So fast a quench leaves more disorder than a real glass has, and the composition may really crystallise or unmix.", "cell": "Number 1 of 6. One cell's values scatter about the glass's.", "atoms_in_the_cell": {"As": 36, "Ga": 28, "S": 36}, "structure": {"method": "A learned potential's quench, last relaxed in r²SCAN+rVV10 by our DFT code.", "cubic_cell_side_angstrom": 13.282, "positions_angstrom": {"As": [[7.54, 7.59, 2.18], [3.79, 6.3, 3.07], [7.33, 0.85, 9.47], [2.97, 5.76, 10.16], [8.05, 9.21, 0.42], [5.21, 13.17, 11.32], [5.18, 8.23, 2.41], [11.32, 10.76, 7.74], [9.58, 9.1, 9.74], [4.36, 7.91, 0.12], [8.79, 6.86, 10.19], [6.54, 6.96, 9.24], [1.92, 7.35, 6.97], [0.48, 5.86, 10.48], [4.92, 9.13, 5.78], [7.34, 1.68, 7.1], [0.26, 4.42, 7.69], [6.27, 10.58, 8.64], [6.03, 9.26, 12.23], [7.92, 10.77, 10.45], [3.66, 5.86, 7.78], [7.92, 6.27, 12.51], [4.29, 11.73, 9.58], [3.87, 2.59, 8.33], [0.77, 4.54, 4.28], [3.07, 7.83, 4.81], [2.5, 3.96, 6.84], [10.67, 3.23, 5.42], [13.05, 2.78, 5.86], [3.32, 9.27, 7.7], [0.35, 3.41, 9.94], [5.43, 6.05, 12.26], [5.48, 11.49, 13.03], [10.82, 9.82, 11.79], [8.17, 12.1, 8.42], [2.81, 3.25, 10.41]], "Ga": [[7.36, 11.39, 1.34], [12.97, 10.26, 10.67], [5.3, 0.86, 4.31], [9.64, 1.33, 10.08], [11.73, 9.98, 5.46], [10.61, 2.33, 12.89], [12.4, 13.23, 12.24], [11.65, 7.76, 3.31], [12.56, 12.8, 8.25], [2.42, 3.07, 3.27], [0.22, 7.85, 13.17], [8.55, 12.84, 3.87], [5.36, 4.72, 4.04], [5.29, 4.13, 0.46], [6.47, 7.42, 6.77], [9.98, 6.71, 5.54], [7.87, 4.09, 11.53], [7.69, 4.05, 7.28], [1.7, 9.39, 3.39], [8.37, 9.18, 3.87], [3.28, 1.02, 1.15], [3.67, 0.17, 7.8], [1.65, 11.36, 0.34], [13.08, 0.85, 1.85], [11.07, 3.32, 2.92], [7.41, 1.92, 1.76], [9.68, 1.22, 6.55], [1.54, 10.74, 6.94]], "S": [[8.57, 8.45, 6.09], [2.93, 10.67, 2.03], [1.82, 0.83, 2.94], [1.4, 9.56, 12.09], [4.58, 12.67, 5.82], [7.05, 11.1, 3.7], [8.79, 13.17, 1.6], [3.15, 3.33, 1.01], [11.52, 1.13, 3.37], [6.67, 4.19, 2.28], [7.52, 1.59, 4.21], [0.53, 10.77, 4.81], [0.2, 12.52, 10.4], [12.13, 7.66, 5.61], [12.89, 2.04, 13.09], [11.3, 7.82, 12.71], [10.12, 0.17, 12.02], [2.45, 13.27, 12.64], [6.63, 2.49, 12.68], [10.07, 6.16, 3.35], [10.0, 12.53, 5.52], [5.31, 0.49, 2.03], [10.03, 3.47, 10.94], [12.91, 4.4, 2.3], [13.2, 9.58, 8.44], [9.5, 3.34, 1.25], [11.18, 1.36, 8.36], [12.74, 11.98, 0.87], [0.38, 7.86, 2.25], [6.7, 4.64, 9.27], [1.02, 5.8, 12.69], [6.89, 5.43, 5.6], [1.32, 13.01, 7.19], [9.99, 4.85, 6.96], [4.25, 2.84, 4.71], [10.6, 9.87, 3.4]]}}, "density": {"method": "The volume that VASP's r²SCAN+rVV10 gave after the learned potential's quench.", "known_error": "It was about 4% under the measured density in 32 chalcogenide glasses and films.", "g_per_cm3": 4.11}, "thermal_conductivity": {"method": "Calculated by the harmonic theory of Allen and Feldman, in r²SCAN+rVV10 without spin, by our plane-wave PAW DFT code. That relaxed the cell's atoms again at its volume, to 0.003 eV/Å, and found its force constants by perturbation theory, at 420 eV and Γ. They were interpolated to 4×4×4 wavevectors, with the long-ranged forces of the Born charges. A mode's diffusivity sums its couplings to the others by the heat flux, and we gave that sum's delta function a Gaussian's standard deviation of 0.66 meV, which is four spacings of the lower half of the modes. The modes have Bose–Einstein statistics, and the structure is frozen at every temperature. Anharmonicity, the long free paths of sound waves, any electrons' heat and a film's interfaces are left out.", "known_error": "It usually reads low, and it failed its check on changes. For about 35 chalcogenide glasses and films at room temperature, it gave a median of about 0.75 of the measured value, and 0.6 to 1.15 for eight in ten. Most bulk selenides read about 0.7, as did Ge₂Sb₂Te₅, the best-measured film, while one laboratory's films and two Te-rich glasses mostly read high. It followed the changes among bulk Ge–Ga–Se glasses, but among like tellurides it did worse than assuming none. Other temperatures are unchecked, and many such glasses soften or crystallise below 600 K.", "at_300_k_w_per_m_k": 0.246, "along_x_y_and_z_at_300_k_w_per_m_k": [0.23, 0.238, 0.269], "by_temperature_w_per_m_k": {"100 K": 0.199, "150 K": 0.223, "200 K": 0.235, "250 K": 0.242, "300 K": 0.246, "400 K": 0.25, "500 K": 0.252, "600 K": 0.253}}, "dielectric_response": {"method": "Perturbation theory in r²SCAN+rVV10 by our DFT code, on one shifted k-point, with the ions' part from the harmonic modes at Γ. One soft mode can dominate that part in a cell.", "known_error": "These weren't checked against measurements, and defect levels in a quenched cell's gap can inflate them. In 99 chalcogenide cells the electronic constant was a median 6% above that of a method in VASP, and the static one 9%. In this cell, the program warned that the k-points may be too few for this response.", "electronic_dielectric_constant": 8.68, "static_dielectric_constant": 17.6, "mean_born_charges_e": {"As": -0.01, "Ga": 2.71, "S": -2.09}}, "run_times": ["r²SCAN+rVV10 relaxation, perturbation theory with a field and Allen–Feldman sums in our DFT code (100 atoms): 909 s on 16 vCPUs (AMD EPYC)."]}